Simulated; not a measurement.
{"formula": "CdGeAs2", "space_group": "I-42d", "property": "pair of antisites", "of": {"defect": "As and Ge on each other's sites", "charge": 0}, "method": {"name": "r²SCAN+rVV10 supercell, relaxed in a fixed cell", "program": "dft", "known_error": "It wasn't checked against measurement; in seven tests a larger cell changed it by up to 0.34 eV, and may change it by more where the two atoms aren't neighbours or leave their sites."}, "notes": ["Two nearby atoms of unlike elements, from among As, Cd and Ge, were exchanged in a supercell of 64 atoms that repeats every 11.9 Å, and all atoms were relaxed in the fixed cell.", "Only the neutral defect was calculated, though in a crystal with a gap a charged one may cost less."], "caution": "The crystal's structure or ground state is in some doubt; see the notes after the results.", "values": {"energy_to_exchange_two_nearby_atoms_eV": 1.31}, "structure": {"cell": {"a": 5.957, "c": 11.236}, "sites": [["Cd", "4a", 0, 0, 0], ["Ge", "4b", 0, 0, 0.5], ["As", "8d", 0.2784, 0.25, 0.125]], "relaxed_in": "r²SCAN+rVV10", "starting_structure": "a calculated one from the Materials Project"}, "ground_state": {"method": "r²SCAN+rVV10", "program": "dft", "energy_above_hull_meV_per_atom": 0, "magnetic_order": "none"}, "notes_on_the_results": {"notes": ["The cheapest pair is As–Ge (2.44 Å), whose exchange takes 1.31 eV.", "The mean distance to the atoms that were nearest to each site goes from 2.54 to 2.51 Å with Ge on As's site (2 Cd, 1 As and 1 Ge) and from 2.44 to 2.46 Å with As on Ge's site (1 Ge and 3 As).", "The crystal's gap in r²SCAN+rVV10 is 0.16 eV, and the swap leaves no level deep in it, and no free electrons or holes.", "A learned potential (PET-OMat) gave DFT its first guesses, and found no other low minimum by pushing the atoms around this pair, leaving aside any in which it goes back. Also relaxed: Cd–Ge (4.21 Å), 0.01 eV higher; Cd–Ge (4.09 Å), 0.08 eV higher; As–Cd (2.63 Å), 1.10 eV higher.", "The remaining notes are on the crystal's structure and ground state.", "In r²SCAN+rVV10, a gap as narrow as this crystal's is often half the real one, or less."]}, "run_times": {"this_property": ["The learned potential PET-OMat, relaxations of a supercell with an antisite pair (64 atoms, 4 defect positions): 23 s on 16 vCPUs (AMD EPYC).", "r²SCAN+rVV10 relaxation in a fixed cell, 5 runs (64 atoms, 9 k-points): from 71 s (4 steps) to 2.0 min (7 steps) on 16 vCPUs (AMD EPYC), summing to 7.6 min.", "r²SCAN+rVV10 single point, 11 runs (64 atoms): from 88 s (9 k-points, spin-polarised) to 2.8 min (32 k-points) on 16 vCPUs, summing to 21 min.", "r²SCAN+rVV10 single point (8 atoms, 72 k-points): 9 s on 4 vCPUs (AMD EPYC).", "Together these used 7.6 vCPU-hours.", "Its runs, timed or not, include those on the perfect crystal."]}}